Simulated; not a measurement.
{"formula": "C12H16S2", "space_group": "Pc", "property": "refractive index and optical absorption", "method": {"name": "r²SCAN+rVV10 by independent particles, moved to HSE06's gap, without excitons, local fields, phonons or spin–orbit coupling", "program": "dft", "known_error": "In our tests on three crystals of molecules or rare-gas atoms the refractive index was 6 to 9% too high, partly because their relaxed cells are denser than the measured ones."}, "notes": ["Local fields, which are strong in a molecule or a molecular ion, would lower the index most along its bonds, and can halve the birefringence.", "The onsets rest on HSE06's gap, which is too narrow in such crystals, and leave out excitons, which lower a real edge and so take back much of that error, or reverse it. In our two tests, that gap lay 0.3 and 0.4 eV above the measured edge of absorption.", "The remaining notes are on the crystal's structure and ground state.", "In a crystal of molecules, the gap in r²SCAN+rVV10 was typically 35 to 45% narrower than by G₀W₀ in our tests."], "structure": {"cell": {"a": 4.368, "b": 13.383, "c": 9.563, "beta": 95.13}, "sites": [["C", "2a", 0, 0.0123, 0], ["C", "2a", 0.0335, 0.152, 0.1827], ["C", "2a", 0.078, 0.2976, 0.356], ["C", "2a", 0.2073, 0.0735, 0.1063], ["C", "2a", 0.2472, 0.2168, 0.2787], ["C", "2a", 0.3527, 0.2884, 0.7721], ["C", "2a", 0.3968, 0.4301, 0.941], ["C", "2a", 0.5724, 0.35, 0.8693], ["C", "2a", 0.7182, 0.1249, 0.7977], ["C", "2a", 0.7949, 0.4269, 0.176], ["C", "2a", 0.8475, 0.0722, 0.888], ["C", "2a", 0.9202, 0.3693, 0.261], ["H", "2a", 0.1384, 0.0452, 0.4538], ["H", "2a", 0.2437, 0.3384, 0.4279], ["H", "2a", 0.1845, 0.2484, 0.8287], ["H", "2a", 0.2298, 0.3352, 0.6918], ["H", "2a", 0.2203, 0.3986, 1.002], ["H", "2a", 0.2869, 0.4826, 0.8645], ["H", "2a", 0.3224, 0.0215, 0.1822], ["H", "2a", 0.3776, 0.1703, 0.3573], ["H", "2a", 0.386, 0.1095, 0.0507], ["H", "2a", 0.4155, 0.2533, 0.2175], ["H", "2a", 0.6913, 0.3012, 0.9483], ["H", "2a", 0.7464, 0.3847, 0.8101], ["H", "2a", 0.8277, 0.0277, 0.5553], ["H", "2a", 0.8633, 0.1155, 0.2431], ["H", "2a", 0.9037, 0.1999, 0.1056], ["H", "2a", 0.9153, 0.2629, 0.4225], ["S", "2a", 0.5478, 0.1965, 0.6702], ["S", "2a", 0.6419, 0.4903, 0.5588]], "relaxed_in": "r²SCAN+rVV10", "starting_structure": "a measured one from the Crystallography Open Database"}, "values": {"refractive_index_at_long_wavelengths": 1.77, "electronic_permittivity": 3.14, "refractive_index_at_589_nm": 1.81, "refractive_index_at_589_nm_by_polarisation": {"at 30° from a": 1.64, "along b": 1.83, "at 35° from c": 1.93}, "birefringence_at_long_wavelengths": 0.262, "birefringence_at_589_nm": 0.291, "abbe_number": 33, "onset_of_direct_absorption_at_1_per_μm_eV": 4.81, "onset_above_band_gap_eV": 0.2, "onset_of_direct_absorption_at_10_per_μm_eV": 5.96, "direct_absorption_at_589_nm_per_μm": 0, "efficiency_of_an_ideal_solar_cell_0.5_μm_thick_by_direct_absorption_percent": 0.0}, "ground_state": {"method": "r²SCAN+rVV10", "program": "dft", "energy_above_hull_meV_per_atom": 213, "magnetic_order": "none"}, "notes_on_the_results": {"notes": ["Every transition is moved up by 0.92 eV, which makes the least direct gap 4.60 eV, as in HSE06. That is also its band gap.", "The transition across r²SCAN+rVV10's least direct gap, at Γ, is weak: its Kane energy 2|p|²/m is 0.02 eV, as a mean over polarisations. The first transition at that point whose mean Kane energy is 1 eV or more lies 1.17 eV higher.", "Some polarisation reaches 1 per μm at 4.68 eV, and at 5.02 eV all of them do, a spread of 0.33 eV. The first polarisation lies at 17° from c and the last at 16° from a, 86° apart.", "Up to 12 eV, the mean ε₂, smoothed by 0.1 eV, has a peak of 6.9 at 6.5 eV.", "The remaining notes are on the crystal's structure and ground state.", "Its volume ends 6% smaller than in the measured structure from which it began. The calculation leaves out thermal and zero-point expansion."]}, "run_times": {"this_property": ["HSE06 single point with band energies (60 atoms, 12 k-points, bands at 7 k-points): 39 s on 16 vCPUs (AMD EPYC).", "r²SCAN+rVV10 single point with independent-particle optics (60 atoms, 40 k-points, 20-point k-mesh for the optics, 215 bands, k·p interpolation between the k-points): 45 s on 16 vCPUs (AMD EPYC).", "r²SCAN+rVV10 single point with independent-particle optics (60 atoms, 40 k-points, 1 k-point for the optics, 89 empty bands): 35 s on 16 vCPUs (AMD EPYC).", "Together these used 32 vCPU-minutes."]}}